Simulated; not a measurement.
{"formula": "LaMnN2", "space_group": "Pmmn", "property": "dielectric response", "method": {"name": "r²SCAN finite displacements for the vibrations and the Born charges, by forces and Berry phases, and PBEsol+U (U = 3.9 eV on Mn) perturbation theory for the electronic permittivity, at 0 K, in its magnetic order and averaged over that order's domains", "program": "dft", "known_error": "In our tests on magnetic insulators, nearly all with a U, PBEsol's electronic permittivity on its own structures was typically 17% above the measured one (17 crystals, whose mean errors ran from 5 to 40%), and in CrN, where it stood in as it does here, both permittivities were about 35% above those of one measured film."}, "notes": ["The indices and the reflectance, at normal incidence, hold well below the gap and above the vibrations, and the polarisability is by Clausius and Mossotti's relation. A single permittivity is a mean over directions, and the single index and the reflectance follow from the mean electronic permittivity. The principal indices are listed lowest first, and the birefringence is their spread.", "Tensors have x along a and y in the plane of a and b, and a Born tensor is that of the atom at its site's listed position, with a row for each direction of the field. An element's sites are numbered in the structure's order.", "The listed frequencies are harmonic, at Γ and transverse, with each degenerate set given once. Stability away from Γ wasn't calculated.", "The remaining notes are on the crystal's structure and ground state.", "r²SCAN can choose the wrong magnetic order, or give one to a crystal that really has none."], "caution": "Some of these results are doubtful; see the notes after them.", "values": {"static_permittivity": 41.9, "electronic_permittivity": 12.5, "ionic_permittivity": 29.4, "refractive_index": 3.54, "principal_refractive_indices": [3.411, 3.57, 3.636], "birefringence": 0.226, "reflectance_below_the_gap": 0.313, "electronic_polarisability_Å3_per_formula_unit": 10.2, "static_permittivity_tensor": [[50.9, 0, 0], [0, 38.1, 0], [0, 0, 36.7]], "electronic_permittivity_tensor": [[11.6, 0, 0], [0, 13.2, 0], [0, 0, 12.7]], "born_charges_e": [{"site": "La", "mean": 4.46, "tensor": [[4.38, 0, 0], [0, 4.1, 0], [0, 0, 4.89]]}, {"site": "Mn", "mean": 3.18, "tensor": [[2.6, 0, 0], [0, 4.49, 0], [0, 0, 2.45]]}, {"site": "N1", "mean": -3.93, "tensor": [[-3.45, 0, 0], [0, -3.42, 0], [0, 0, -4.91]]}, {"site": "N2", "mean": -3.71, "tensor": [[-3.53, 0, 0], [0, -5.18, 0], [0, 0, -2.43]]}], "infrared_active_frequencies_cm-1": [128, 137, 192, 202, 310, 322, 337, 512, 516], "permittivity_that_each_adds": [2.35, 3.63, 2.84, 8.27, 2.47, 1.97, 4.82, 0.34, 2.69], "other_optical_frequencies_cm-1": [93, 116, 170, 188, 211, 241, 242, 348, 378, 401, 506, 627], "highest_polar_longitudinal_frequency_cm-1": 679}, "structure": {"origin_choice": 2, "cell": {"a": 3.547, "b": 3.896, "c": 7.774}, "sites": [["La", "2a", 0.25, 0.25, 0.1693], ["Mn", "2a", 0.25, 0.25, 0.5868], ["N", "2a", 0.25, 0.25, 0.8485], ["N", "2b", 0.25, 0.75, 0.5649]], "relaxed_in": "r²SCAN", "starting_structure": "a calculated one, made by putting other elements into a structure from the Materials Project or the Crystallography Open Database and relaxing it with the learned potential PET-OMat"}, "ground_state": {"method": "r²SCAN", "program": "dft", "energy_above_hull_meV_per_atom": 0, "magnetic_order": "antiferromagnetic"}, "notes_on_the_results": {"notes": ["Perturbation theory here doesn't take r²SCAN with spin, so the electronic permittivity is PBEsol+U's, on the same structure. HSE06 gave no electronic permittivity. The response to a field didn't converge with the k-points of our usual mesh, and no finer one was run. So PBEsol stood in for HSE06, with a U of 3.9 eV on Mn. In our tests PBEsol+U's value was 8 to 34% above HSE06's in seven magnets, and 81% in one with a narrow gap, so it doesn't compare well with another crystal's in HSE06.", "Of the 29.4 that the ions add to the mean permittivity, 8.27 comes from the vibration at 202 cm⁻¹ (kinetic energy 90% N), 4.82 from that at 337 cm⁻¹ (67% N and 33% Mn) and 3.63 from that at 137 cm⁻¹ (47% Mn, 37% La and 17% N). The lowest vibration that adds 0.1 or more is at 128 cm⁻¹ (54% Mn and 36% La), and adds 2.35. The polar vibrations' mean frequency, weighted by what each adds and taken over inverse squares, is 202 cm⁻¹.", "The lowest optical vibration's kinetic energy is 91% La, and the highest one's 95% N.", "With so narrow a gap the electronic permittivity can be far off.", "Whether it has a gap depends on its magnetic state, since it is a metal in at least one other that was tried.", "The structure's symmetry forbids piezoelectricity.", "For comparison, the crystal was relaxed again and calculated wholly in PBEsol, with a U of 3.9 eV on Mn. Its volume there is 0.2% smaller. Its gap on the k-mesh is then 0.54 eV. That gives a mean electronic permittivity of 12.54 and a static one of 45.4, with the lowest vibration at 85 cm⁻¹. That relaxation, and any run in PBEsol with phonons or Berry phases, count in this record's times, but not in its values.", "A separate calculation in HSE06, on the structure that is given, and free to go on to a finer k-mesh, gave a mean electronic permittivity of 9.65.", "The remaining notes are on the crystal's structure and ground state.", "Without a U, the gap in r²SCAN of a compound with moments on an open d shell can be several times too narrow."]}, "run_times": {"this_property": ["r²SCAN finite-difference Γ-point phonons with their ground state (16 atoms, 192 k-points, spin-polarised): 5.3 min on 16 vCPUs (Intel Xeon 6975P-C).", "r²SCAN single point with Berry-phase polarisation, 9 runs (16 atoms, 245 k-points, spin-polarised): 20 s to 4.0 min each on 4 vCPUs, summing to 26 min.", "r²SCAN single point with Berry-phase polarisation, 2 runs (16 atoms, 245 k-points, spin-polarised): 4 s each on one H100 GPU.", "r²SCAN single point with Berry-phase polarisation, 2 runs (16 atoms, 245 k-points, spin-polarised): 30 to 37 s each on 16 vCPUs (AMD EPYC).", "HSE06 single point (16 atoms, 32 k-points, spin-polarised): 18 s on 16 vCPUs (AMD EPYC).", "HSE06 DFPT permittivity and Born charges with their ground state (16 atoms, 32 k-points, spin-polarised): 25 min on 32 vCPUs (Intel Xeon).", "PBEsol+U single point, 7 runs (16 atoms, spin-polarised): from 6 s (32 k-points, light settings) to 60 s (192 k-points) on 4 vCPUs, summing to 1.9 min.", "PBEsol+U single point, 2 runs (16 atoms, spin-polarised): 10 s (168 k-points) and 12 s (192 k-points) on 16 vCPUs (AMD EPYC).", "PBEsol+U search for the lowest filling of the orbitals, 3 runs (16 atoms, spin-polarised, light settings): from 5 s (12 k-points) to 7 s (16 k-points) on 4 vCPUs, summing to 19 s.", "PBEsol+U single point with band energies, 3 runs (16 atoms, 192 k-points, spin-polarised): from 23 s (bands at 9 k-points) to 2.2 min (bands at 181 k-points) on 4 vCPUs, summing to 3.1 min.", "PBEsol+U single point with band energies, 2 runs (16 atoms, 168 k-points, spin-polarised): 14 s (bands at 24 k-points) and 27 s (bands at 181 k-points) on 16 vCPUs (AMD EPYC).", "PBEsol+U DFPT permittivity and Born charges with their ground state (16 atoms, 192 k-points, 700-point k-mesh for the density and further k-points of its own for the field's response, spin-polarised): 15 s on one H100 GPU.", "PBEsol+U relaxation (16 atoms, 96 k-points, spin-polarised, 6 steps): 19 s on 16 vCPUs (AMD EPYC).", "PBEsol+U DFPT Γ-point phonons, permittivity and Born charges with their ground state (16 atoms, 168 k-points, 384-point k-mesh for the density and further k-points of its own for the field's response, spin-polarised): 4.8 min on 16 vCPUs (Intel Xeon).", "Together these used 19 vCPU-hours and 24 s of an H100."]}}